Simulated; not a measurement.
{"formula": "Ba2Cu2TeSF2", "space_group": "P4mm", "property": "piezoelectric response", "method": {"name": "r²SCAN, from the Berry phases and stresses of strained cells, the Born charges and the vibrations at Γ, at 0 K", "program": "dft", "known_error": "In our tests of r²SCAN on three crystals like wurtzite, d₃₃ was 2 to 20% from the measured one, and a soft crystal's coefficients, or those whose electrons' and atoms' parts largely cancel, can be much further off."}, "notes": ["The values leave out spin–orbit coupling.", "The remaining notes are on the crystal's structure and ground state.", "r²SCAN puts Cu's and Ag's filled d levels too high, so such a compound's gap is typically 0.6 to 1.1 eV too narrow, and can close."], "values": {"largest_longitudinal_e_C_per_m2": null, "largest_longitudinal_d_pC_per_N": null, "largest_shear_d_pC_per_N": null, "size_of_hydrostatic_d_pC_per_N": null, "largest_longitudinal_g_mV_m_per_N": null, "largest_thickness_coupling_k2_percent": null, "largest_shear_thickness_coupling_k2_percent": null, "largest_clamped_film_e31f_C_per_m2": null, "largest_harvesting_figure_GPa": null, "e_C_per_m2": null, "d_pC_per_N": null}, "structure": {"cell": {"a": 4.242, "c": 9.36}, "sites": [["Ba", "1a", 0, 0, 0], ["Ba", "1b", 0.5, 0.5, 0.3331], ["Cu", "2c", 0.5, 0, 0.7016], ["Te", "1a", 0, 0, 0.5314], ["S", "1b", 0.5, 0.5, 0.8347], ["F", "2c", 0.5, 0, 0.1684]], "relaxed_in": "r²SCAN", "starting_structure": "a calculated one from the Open Quantum Materials Database"}, "ground_state": {"method": "r²SCAN", "program": "dft", "energy_above_hull_meV_per_atom": 20, "magnetic_order": "none"}, "notes_on_the_results": {"notes": ["No reliable coefficients were found. A vibration at Γ is imaginary, at 31i cm⁻¹, so in r²SCAN the crystal would distort, unless zero-point motion or heat holds it. The response to a strain is given only at a minimum. That vibration's kinetic energy is 84% Cu and 10% Te. Moving the atoms along the vibration at 31i cm⁻¹ would lower the space group to Cm or Pm, or further, depending on how its components are combined."]}, "run_times": {"this_property": ["r²SCAN DFPT Γ-point phonons, permittivity and Born charges with their ground state (8 atoms, 100 k-points, further k-points of its own for the field's response): 30 s on 16 vCPUs (AMD EPYC).", "r²SCAN DFPT Γ-point phonons with their ground state (8 atoms, 384 k-points): 48 s on 16 vCPUs (AMD EPYC).", "Together these used 21 vCPU-minutes."]}}